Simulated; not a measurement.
{"material": "La₄Rh₃ on GaAs(001)", "family": "metallic compounds on III–V and II–VI semiconductors", "design": {"semiconductor": "GaAs", "face": "(001)", "contact": "La4Rh3"}, "name": "La₄Rh₃ on GaAs(001)", "semiconductor": "GaAs", "semiconductor_face": "(001)", "contact": "La4Rh3", "contact_structure": "relaxed from COD 1541074", "contact_space_group": "I-43d", "spin": "none, so any magnetic order is left out", "terminating_element": null, "segregated_element": null, "method": "Periodic cells of alternating semiconductor and contact, each with two interfaces and its own orientation of the contact, which takes the strain. The learned potential PET-MAD chose each cell's endings and arrangement. Our DFT code then relaxed all but the semiconductor's middle in r²SCAN (PAW, 480 eV). A barrier joins r²SCAN's Fermi level to the bulk's HSE06 band edges through the electrostatic potential in that middle, with spin–orbit coupling in the valence edge. It and the interface energy are means of the cell's two interfaces. The interface energy is against the bulk semiconductor and the strained contact, whose strain energy is the learned potential's, at the chemical potentials given, which are in the middle of any range that is left free, and against the pure element for any added atoms. That with no reservoir has each cell at the potentials that favour it least, of those that the two crystals allow. A relaxation has settled once its forces are under 0.12 eV/Å and the next step promises under 0.03 eV, or once they are under 0.35 eV/Å and two steps have gained under 0.03 eV.", "check_against_measurements": {"summary": "This method failed its comparison with measurements on such contacts. Against 47 published barriers of cleanly laid contacts on III–V crystals, nearly all pure metals and two on an antimony-covered face, it was 0.30 eV off (root mean square), and 0.19 eV too low on average. The difference between two contacts on one crystal was 0.22 eV off, which is worse than the 0.17 eV of predicting none, though the difference between two semiconductors under one metal did beat that. These compounds, the ordered alloys and interface energies are unchecked. So these values are this method's, and aren't known to be a real contact's.", "properties": {}}, "notes": ["arsenic's chemical potential is against its layers as r²SCAN relaxed them, which lie much further apart than in grey arsenic", "every interface is clean and at 0 K; the search lets the outer 3 to 4 Å of each crystal mix, which for a reactive metal can take up most or all of the contact, as that may be only 11 Å thick", "the search is short and can miss the lowest arrangement, and the barriers have no image lowering or band bending", "the k-mesh is shifted to leave out the zone's centre, so states at a band's very edge aren't sampled; a negative barrier means that the Fermi level lies in the band, and its size is rough", "VASP supplied the band edges' small steps from the k-mesh to the true extrema, and the spin–orbit shift"], "caution": "Some of these results are doubtful; see the notes after them.", "electron_barrier_eV": 0.28, "hole_barrier_eV": 0.95, "hse06_band_gap_eV": 1.23, "interface_energy_J_per_m2": -1.21, "interface_energy_with_no_reservoir_J_per_m2": -0.79, "values_are": "means over the cells", "cells_without_a_result": 0, "barrier_standard_error_eV": 0.1, "barrier_standard_error_is": "from the 0.14 eV by which such a contact's cells usually scatter", "chemical_potentials_against_the_elements_eV": {"Ga": -0.45, "As": -0.45, "La": -0.65, "Rh": -0.87}, "cells": [{"contact_face": "(100)", "contact_strains_percent": [-0.3, -0.3], "area_angstrom2": 80.4, "formula": "As45Ga40La31Rh20", "electron_barrier_eV": 0.19, "hole_barrier_eV": 1.04, "interface_energy_J_per_m2": -1.25, "k_mesh": [4, 4, 1], "largest_force_eV_per_angstrom": 0.068, "relaxation_settled": true, "thickest_mixed_layer_angstrom": 4.7, "contact_atoms": 51, "contact_atoms_over_3.6_angstrom_from_the_semiconductors": 20, "structure_from_the_learned_potential": {"lattice_angstrom": [[4.01, 8.019, 0.0], [-8.019, 4.01, 0.0], [0.101, 4.192, 40.207]], "species": ["Rh", "La", "Rh", "La", "Rh", "As", "La", "As", "As", "Rh", "As", "La", "As", "La", "Ga", "Ga", "Ga", "Ga", "Ga", "La", "La", "As", "As", "As", "As", "As", "Ga", "Ga", "Ga", "Ga", "Ga", "As", "As", "As", "As", "As", "Ga", "Ga", "Ga", "Ga", "Ga", "As", "As", "As", "As", "As", "Ga", "Ga", "Ga", "Ga", "Ga", "As", "As", "As", "As", "As", "Ga", "Ga", "Ga", "Ga", "Ga", "As", "As", "As", "As", "As", "Ga", "Ga", "Ga", "Ga", "Ga", "As", "As", "As", "As", "As", "Ga", "Ga", "Ga", "Ga", "Ga", "As", "As", "As", "As", "As", "La", "Ga", "Ga", "Ga", "La", "Ga", "As", "Ga", "La", "As", "La", "Rh", "La", "As", "La", "As", "As", "Rh", "La", "Rh", "La", "Rh", "La", "La", "Rh", "Rh", "Rh", "La", "La", "Rh", "La", "La", "Rh", "Rh", "La", "La", "Rh", "La", "La", "Rh", "Rh", "La", "La", "Rh", "La", "La", "Rh", "Rh", "La", "La"], "cartesian_positions_angstrom": [[0.002, 8.341, -16.457], [-1.762, 5.037, -15.268], [-0.672, 2.779, -14.284], [0.102, 10.402, -14.104], [-6.03, 7.599, -14.485], [-4.412, 5.783, -13.866], [-7.507, 4.26, -13.766], [-0.543, 7.528, -14.137], [-4.968, 9.553, -13.066], [1.479, 7.428, -12.626], [-1.789, 1.74, -12.185], [-2.657, 7.735, -12.133], [-1.808, 10.802, -11.908], [0.773, 3.918, -11.973], [-4.596, 5.092, -11.454], [0.374, 6.801, -10.609], [-6.296, 5.888, -9.755], [-2.01, 5.52, -10.225], [-0.823, 1.917, -9.843], [0.017, 10.075, -9.812], [-4.257, 10.395, -10.098], [2.024, 4.127, -8.731], [-2.105, 7.9, -8.874], [-1.9, 3.865, -8.489], [-6.046, 3.897, -8.384], [2.009, 8.064, -8.512], [-4.012, 7.99, -7.241], [0.14, 4.052, -7.125], [-0.14, 7.984, -7.166], [-4.014, 4.007, -6.999], [-8.022, 4.016, -6.927], [-4.029, 1.954, -5.688], [-3.996, 6.051, -5.702], [-4.016, 9.947, -5.679], [0.015, 2.068, -5.658], [-0.001, 6.029, -5.705], [2.005, 6.015, -4.253], [-2.005, 2.005, -4.253], [-2.005, 6.015, -4.253], [-2.005, 10.024, -4.253], [-6.015, 6.015, -4.253], [2.005, 8.019, -2.835], [-2.005, 4.01, -2.835], [-2.005, 8.019, -2.835], [-6.015, 4.01, -2.835], [2.005, 4.01, -2.835], [-4.01, 8.019, -1.418], [4.01, 8.019, -1.418], [0.0, 4.01, -1.418], [0.0, 8.019, -1.418], [-4.01, 4.01, -1.418], [-4.01, 10.024, 0.0], [0.0, 2.005, 0.0], [0.0, 6.015, 0.0], [-4.01, 2.005, 0.0], [-4.01, 6.015, 0.0], [-2.005, 6.015, 1.418], [-2.005, 10.024, 1.418], [-6.015, 6.015, 1.418], [2.005, 6.015, 1.418], [-2.005, 2.005, 1.418], [-2.005, 8.019, 2.835], [-6.015, 4.01, 2.835], [2.005, 4.01, 2.835], [2.005, 8.019, 2.835], [-2.005, 4.01, 2.835], [0.0, 4.01, 4.253], [0.0, 8.019, 4.253], [-4.01, 4.01, 4.253], [-4.01, 8.019, 4.253], [0.0, 0.0, 4.253], [-0.003, 5.994, 5.697], [-3.998, 1.998, 5.628], [-4.076, 6.027, 5.668], [-4.059, 10.031, 5.699], [0.047, 2.011, 5.734], [-2.077, 6.058, 7.014], [-1.992, 10.123, 6.987], [-2.029, 1.967, 7.036], [1.966, 5.904, 7.183], [-5.968, 6.085, 7.229], [-1.853, 8.123, 8.356], [-2.072, 4.027, 8.453], [-5.851, 3.969, 8.607], [2.063, 7.932, 8.643], [2.001, 4.035, 8.897], [-0.23, 2.1, 9.756], [-3.786, 11.039, 9.783], [-3.748, 8.547, 9.868], [-3.84, 3.484, 10.133], [-1.256, 6.223, 10.348], [0.778, 8.817, 10.646], [-7.463, 4.252, 11.966], [-2.245, 3.707, 12.188], [-5.151, 6.096, 12.418], [-2.882, 7.897, 12.3], [2.564, 6.081, 12.442], [-1.637, 1.289, 12.616], [-0.84, 9.933, 12.803], [-3.988, 4.401, 14.463], [-1.122, 6.091, 14.267], [1.283, 3.951, 14.362], [1.16, 8.088, 14.5], [-3.452, 8.884, 14.518], [-7.274, 3.798, 14.97], [2.239, 6.034, 15.45], [-1.577, 2.713, 15.098], [-7.016, 6.178, 16.118], [-4.294, 6.837, 16.4], [-1.242, 8.849, 16.488], [-4.939, 3.549, 16.617], [-3.617, 10.174, 17.234], [-1.675, 6.067, 17.227], [2.136, 7.85, 17.663], [0.741, 4.712, 17.511], [-0.652, 2.091, 18.321], [-2.913, 3.678, 18.527], [-6.411, 4.698, 18.966], [-3.988, 6.268, 19.368], [-1.206, 9.97, 19.085], [-4.038, 9.244, 19.759], [-1.231, 7.101, 19.97], [1.337, 6.093, 20.421], [2.054, 8.66, 21.106], [0.122, 3.477, 21.027], [-2.439, 4.522, 21.295], [-7.492, 3.498, 21.834], [-4.504, 6.639, 22.128], [-0.777, 10.783, 21.697], [-2.63, 8.693, 22.368], [-5.422, 9.974, 23.457], [-1.122, 5.9, 23.352], [0.414, 8.248, 23.414], [0.854, 3.552, 23.769], [-2.133, 2.48, 24.5], [-7.024, 4.808, 24.254]]}, "structure_relaxed_in_r2scan": {"lattice_angstrom": [[4.01, 8.019, 0.0], [-8.019, 4.01, 0.0], [0.162, 4.275, 40.333]], "species": ["Rh", "La", "Rh", "La", "Rh", "As", "La", "As", "As", "Rh", "As", "La", "As", "La", "Ga", "Ga", "Ga", "Ga", "Ga", "La", "La", "As", "As", "As", "As", "As", "Ga", "Ga", "Ga", "Ga", "Ga", "As", "As", "As", "As", "As", "Ga", "Ga", "Ga", "Ga", "Ga", "As", "As", "As", "As", "As", "Ga", "Ga", "Ga", "Ga", "Ga", "As", "As", "As", "As", "As", "Ga", "Ga", "Ga", "Ga", "Ga", "As", "As", "As", "As", "As", "Ga", "Ga", "Ga", "Ga", "Ga", "As", "As", "As", "As", "As", "Ga", "Ga", "Ga", "Ga", "Ga", "As", "As", "As", "As", "As", "La", "Ga", "Ga", "Ga", "La", "Ga", "As", "Ga", "La", "As", "La", "Rh", "La", "As", "La", "As", "As", "Rh", "La", "Rh", "La", "Rh", "La", "La", "Rh", "Rh", "Rh", "La", "La", "Rh", "La", "La", "Rh", "Rh", "La", "La", "Rh", "La", "La", "Rh", "Rh", "La", "La", "Rh", "La", "La", "Rh", "Rh", "La", "La"], "cartesian_positions_angstrom": [[-0.1, 8.247, -16.475], [-1.804, 5.055, -15.305], [-0.672, 2.778, -14.32], [0.083, 10.402, -14.134], [-5.97, 7.564, -14.306], [-4.405, 5.676, -13.859], [-7.519, 4.273, -13.789], [-0.589, 7.522, -14.099], [-4.962, 9.606, -13.026], [1.472, 7.452, -12.578], [-1.825, 1.802, -12.179], [-2.774, 7.72, -12.163], [-1.828, 10.804, -11.913], [0.739, 3.92, -12.046], [-4.598, 5.032, -11.419], [0.177, 6.815, -10.728], [-6.296, 5.909, -9.753], [-2.14, 5.513, -10.197], [-0.816, 1.928, -9.821], [0.016, 10.015, -9.858], [-4.302, 10.421, -10.116], [2.02, 4.144, -8.702], [-2.096, 7.911, -8.85], [-1.928, 3.854, -8.46], [-6.03, 3.888, -8.401], [2.048, 8.063, -8.446], [-4.009, 7.993, -7.233], [0.128, 4.067, -7.131], [-0.13, 7.998, -7.158], [-4.012, 4.004, -7.002], [-7.998, 4.032, -6.924], [-4.029, 1.962, -5.664], [-3.998, 6.052, -5.687], [-4.009, 9.96, -5.668], [0.022, 2.081, -5.646], [-0.004, 6.038, -5.69], [2.005, 6.015, -4.253], [-2.005, 2.005, -4.253], [-2.005, 6.015, -4.253], [-2.005, 10.024, -4.253], [-6.015, 6.015, -4.253], [2.005, 8.019, -2.835], [-2.005, 4.01, -2.835], [-2.005, 8.019, -2.835], [-6.015, 4.01, -2.835], [2.005, 4.01, -2.835], [-4.01, 8.019, -1.418], [4.01, 8.019, -1.418], [0.0, 4.01, -1.418], [0.0, 8.019, -1.418], [-4.01, 4.01, -1.418], [-4.01, 10.024, 0.0], [0.0, 2.005, 0.0], [0.0, 6.015, 0.0], [-4.01, 2.005, 0.0], [-4.01, 6.015, 0.0], [-2.005, 6.015, 1.418], [-2.005, 10.024, 1.418], [-6.015, 6.015, 1.418], [2.005, 6.015, 1.418], [-2.005, 2.005, 1.418], [-2.005, 8.019, 2.835], [-6.015, 4.01, 2.835], [2.005, 4.01, 2.835], [2.005, 8.019, 2.835], [-2.005, 4.01, 2.835], [0.0, 4.01, 4.253], [0.0, 8.019, 4.253], [-4.01, 4.01, 4.253], [-4.01, 8.019, 4.253], [0.0, 0.0, 4.253], [-0.02, 5.996, 5.69], [-3.983, 1.999, 5.621], [-4.082, 6.02, 5.648], [-4.073, 10.023, 5.682], [0.05, 2.014, 5.684], [-2.101, 6.052, 7.016], [-1.995, 10.11, 6.965], [-1.996, 1.986, 7.028], [1.952, 5.914, 7.184], [-5.984, 6.074, 7.205], [-1.844, 8.107, 8.332], [-2.094, 4.022, 8.478], [-5.86, 3.968, 8.536], [2.062, 7.962, 8.596], [1.972, 4.026, 8.836], [-0.256, 2.123, 9.813], [-3.8, 11.048, 9.707], [-3.782, 8.56, 9.79], [-3.912, 3.362, 10.116], [-1.19, 6.247, 10.38], [0.838, 8.68, 10.726], [-7.429, 4.211, 11.913], [-2.259, 3.782, 12.175], [-5.22, 6.126, 12.514], [-2.935, 7.929, 12.173], [2.584, 6.105, 12.527], [-1.572, 1.417, 12.524], [-0.844, 9.969, 12.766], [-4.011, 4.425, 14.47], [-1.112, 6.154, 14.193], [1.182, 3.993, 14.288], [1.233, 8.149, 14.495], [-3.413, 8.851, 14.473], [-7.234, 3.798, 14.991], [2.276, 6.013, 15.424], [-1.615, 2.801, 15.186], [-7.061, 6.187, 16.043], [-4.318, 6.892, 16.383], [-1.176, 8.833, 16.446], [-4.848, 3.442, 16.612], [-3.615, 10.178, 17.248], [-1.668, 6.017, 17.094], [2.194, 7.875, 17.665], [0.762, 4.762, 17.452], [-0.603, 2.126, 18.379], [-2.894, 3.704, 18.572], [-6.374, 4.728, 18.966], [-4.042, 6.266, 19.391], [-1.26, 9.967, 19.094], [-4.069, 9.26, 19.835], [-1.252, 7.072, 19.992], [1.302, 6.119, 20.42], [2.124, 8.63, 21.184], [0.084, 3.522, 21.038], [-2.499, 4.557, 21.377], [-7.464, 3.481, 22.075], [-4.612, 6.546, 22.196], [-0.756, 10.685, 21.712], [-2.753, 8.653, 22.497], [-5.44, 9.924, 23.583], [-1.136, 6.004, 23.426], [0.624, 8.252, 23.676], [0.802, 3.602, 23.858], [-2.111, 2.534, 24.611], [-6.984, 4.758, 24.451]]}}, {"contact_face": "(100)", "contact_strains_percent": [-0.3, -0.3], "area_angstrom2": 80.4, "formula": "As45Ga40La27Rh19", "electron_barrier_eV": 0.36, "hole_barrier_eV": 0.86, "interface_energy_J_per_m2": -1.17, "k_mesh": [4, 4, 1], "largest_force_eV_per_angstrom": 0.104, "relaxation_settled": true, "thickest_mixed_layer_angstrom": 4.8, "contact_atoms": 46, "contact_atoms_over_3.6_angstrom_from_the_semiconductors": 14, "structure_from_the_learned_potential": {"lattice_angstrom": [[4.01, 8.019, 0.0], [-8.019, 4.01, 0.0], [0.07, -3.717, 38.147]], "species": ["Rh", "Rh", "La", "As", "As", "Rh", "La", "As", "As", "La", "Rh", "Rh", "As", "La", "La", "La", "La", "Ga", "Ga", "Ga", "Ga", "Ga", "As", "As", "As", "As", "As", "Ga", "Ga", "Ga", "Ga", "Ga", "As", "As", "As", "As", "As", "Ga", "Ga", "Ga", "Ga", "Ga", "As", "As", "As", "As", "As", "Ga", "Ga", "Ga", "Ga", "Ga", "As", "As", "As", "As", "As", "Ga", "Ga", "Ga", "Ga", "Ga", "As", "As", "As", "As", "As", "Ga", "Ga", "Ga", "Ga", "Ga", "As", "As", "As", "As", "As", "Ga", "Ga", "Ga", "Ga", "Ga", "As", "As", "As", "As", "As", "Ga", "Ga", "La", "Ga", "La", "Ga", "La", "As", "Rh", "As", "Ga", "La", "As", "La", "La", "Rh", "As", "Rh", "Rh", "As", "La", "La", "Rh", "La", "La", "Rh", "Rh", "Rh", "La", "La", "Rh", "La", "La", "Rh", "Rh", "La", "La", "Rh", "La", "La", "Rh", "Rh", "La", "La"], "cartesian_positions_angstrom": [[-1.102, 6.821, -15.595], [0.81, 9.052, -15.831], [-1.726, 3.603, -14.808], [-4.652, 2.615, -14.508], [-3.094, 6.258, -13.98], [-1.197, 0.445, -13.963], [-6.375, 5.156, -14.174], [-3.985, 10.446, -13.744], [1.091, 4.081, -13.845], [-0.123, 7.857, -12.891], [1.955, 5.982, -12.438], [-1.974, 10.191, -12.426], [-1.826, 1.899, -12.132], [-4.051, 8.11, -11.768], [-3.883, 4.019, -11.604], [0.037, 3.83, -11.067], [-4.081, 11.79, -10.859], [-1.698, 6.163, -10.069], [-5.748, 5.956, -10.056], [1.238, 6.262, -10.055], [-1.42, 9.839, -10.042], [-2.815, 1.848, -9.757], [2.015, 4.071, -8.662], [-2.022, 4.012, -8.616], [-5.894, 3.945, -8.573], [-2.011, 8.027, -8.5], [1.963, 7.982, -8.43], [0.019, 3.965, -7.167], [-4.04, 8.06, -7.128], [-7.938, 4.009, -7.096], [-3.96, 4.041, -7.064], [-0.06, 7.994, -6.998], [-4.004, 2.019, -5.663], [-4.015, 6.052, -5.693], [-4.012, 10.032, -5.685], [0.009, 2.003, -5.7], [-0.005, 5.953, -5.686], [2.005, 6.015, -4.253], [-2.005, 2.005, -4.253], [-2.005, 6.015, -4.253], [-2.005, 10.024, -4.253], [-6.015, 6.015, -4.253], [2.005, 8.019, -2.835], [-2.005, 4.01, -2.835], [-2.005, 8.019, -2.835], [-6.015, 4.01, -2.835], [2.005, 4.01, -2.835], [-4.01, 8.019, -1.418], [4.01, 8.019, -1.418], [0.0, 4.01, -1.418], [0.0, 8.019, -1.418], [-4.01, 4.01, -1.418], [-4.01, 10.024, 0.0], [0.0, 2.005, 0.0], [0.0, 6.015, 0.0], [-4.01, 2.005, 0.0], [-4.01, 6.015, 0.0], [-2.005, 6.015, 1.418], [-2.005, 10.024, 1.418], [-6.015, 6.015, 1.418], [2.005, 6.015, 1.418], [-2.005, 2.005, 1.418], [-2.005, 8.019, 2.835], [-6.015, 4.01, 2.835], [2.005, 4.01, 2.835], [2.005, 8.019, 2.835], [-2.005, 4.01, 2.835], [0.0, 4.01, 4.253], [0.0, 8.019, 4.253], [-4.01, 4.01, 4.253], [-4.01, 8.019, 4.253], [0.0, 0.0, 4.253], [-0.006, 6.011, 5.746], [-4.026, 1.995, 5.659], [-4.033, 6.024, 5.703], [-4.008, 10.005, 5.638], [0.064, 2.026, 5.665], [-1.97, 2.064, 6.965], [2.083, 5.902, 7.1], [-2.035, 9.905, 7.057], [-2.075, 6.036, 7.148], [-6.001, 6.096, 7.183], [2.101, 8.08, 8.414], [-6.156, 3.938, 8.422], [-2.023, 3.951, 8.541], [-5.928, 8.044, 8.702], [-2.169, 8.031, 8.717], [0.018, 8.841, 9.52], [-4.15, 3.372, 9.583], [0.03, 5.822, 9.726], [-3.977, 11.748, 10.002], [-1.762, 2.082, 11.154], [-5.393, 8.937, 11.177], [-2.086, 9.449, 11.665], [0.206, 4.01, 12.163], [3.292, 7.131, 12.145], [-4.17, 3.718, 12.009], [0.82, 7.68, 12.251], [-6.423, 5.444, 12.965], [-4.107, 7.648, 12.84], [-2.104, 5.588, 13.152], [1.793, 5.435, 14.384], [-4.462, 6.175, 14.814], [-3.692, 11.252, 14.5], [-0.817, 3.27, 14.409], [2.157, 8.538, 14.368], [-0.361, 7.764, 14.485], [-3.775, 2.746, 14.862], [-3.046, 8.409, 15.867], [-5.761, 3.932, 16.025], [-1.326, 4.926, 16.67], [-6.72, 6.557, 16.759], [-3.938, 5.798, 17.358], [-6.117, 9.25, 17.342], [-1.654, 2.148, 16.898], [0.547, 8.033, 17.417], [-4.2, 11.479, 17.519], [-1.851, 9.557, 18.044], [-4.087, 3.606, 18.71], [-4.122, 7.955, 19.41], [-1.741, 6.583, 18.99], [-6.192, 5.606, 19.583], [0.548, 4.941, 19.831], [-1.238, 1.839, 20.066], [2.296, 7.232, 20.186], [-2.728, 11.261, 20.9], [-0.571, 8.276, 20.851], [-3.837, 2.457, 21.755], [-4.385, 9.318, 21.675], [-6.141, 6.561, 22.362], [-2.576, 5.182, 22.11]]}, "structure_relaxed_in_r2scan": {"lattice_angstrom": [[4.01, 8.019, 0.0], [-8.019, 4.01, 0.0], [0.01, -3.734, 38.299]], "species": ["Rh", "Rh", "La", "As", "As", "Rh", "La", "As", "As", "La", "Rh", "Rh", "As", "La", "La", "La", "La", "Ga", "Ga", "Ga", "Ga", "Ga", "As", "As", "As", "As", "As", "Ga", "Ga", "Ga", "Ga", "Ga", "As", "As", "As", "As", "As", "Ga", "Ga", "Ga", "Ga", "Ga", "As", "As", "As", "As", "As", "Ga", "Ga", "Ga", "Ga", "Ga", "As", "As", "As", "As", "As", "Ga", "Ga", "Ga", "Ga", "Ga", "As", "As", "As", "As", "As", "Ga", "Ga", "Ga", "Ga", "Ga", "As", "As", "As", "As", "As", "Ga", "Ga", "Ga", "Ga", "Ga", "As", "As", "As", "As", "As", "Ga", "Ga", "La", "Ga", "La", "Ga", "La", "As", "Rh", "As", "Ga", "La", "As", "La", "La", "Rh", "As", "Rh", "Rh", "As", "La", "La", "Rh", "La", "La", "Rh", "Rh", "Rh", "La", "La", "Rh", "La", "La", "Rh", "Rh", "La", "La", "Rh", "La", "La", "Rh", "Rh", "La", "La"], "cartesian_positions_angstrom": [[-1.095, 6.814, -15.645], [0.798, 9.085, -15.905], [-1.744, 3.638, -14.822], [-4.659, 2.609, -14.512], [-3.119, 6.266, -14.013], [-1.182, 0.429, -13.99], [-6.406, 5.119, -14.172], [-4.033, 10.409, -13.645], [1.103, 4.054, -13.846], [-0.134, 7.825, -12.824], [1.879, 5.988, -12.399], [-1.969, 10.17, -12.405], [-1.827, 1.901, -12.144], [-4.066, 8.045, -11.738], [-3.891, 4.039, -11.685], [0.058, 3.797, -11.057], [-4.093, 11.804, -10.827], [-1.755, 6.134, -10.057], [-5.565, 5.965, -9.994], [1.203, 6.262, -10.027], [-1.419, 9.842, -10.034], [-2.812, 1.892, -9.733], [2.006, 4.077, -8.63], [-2.01, 4.025, -8.576], [-5.937, 3.948, -8.557], [-1.996, 8.014, -8.479], [1.947, 7.991, -8.409], [0.02, 3.956, -7.148], [-4.034, 8.059, -7.139], [-7.963, 4.005, -7.079], [-3.978, 4.048, -7.071], [-0.07, 7.994, -6.977], [-4.004, 2.03, -5.652], [-4.016, 6.058, -5.684], [-4.013, 10.023, -5.672], [0.008, 1.994, -5.675], [-0.002, 5.949, -5.666], [2.005, 6.015, -4.253], [-2.005, 2.005, -4.253], [-2.005, 6.015, -4.253], [-2.005, 10.024, -4.253], [-6.015, 6.015, -4.253], [2.005, 8.019, -2.835], [-2.005, 4.01, -2.835], [-2.005, 8.019, -2.835], [-6.015, 4.01, -2.835], [2.005, 4.01, -2.835], [-4.01, 8.019, -1.418], [4.01, 8.019, -1.418], [0.0, 4.01, -1.418], [0.0, 8.019, -1.418], [-4.01, 4.01, -1.418], [-4.01, 10.024, 0.0], [0.0, 2.005, 0.0], [0.0, 6.015, 0.0], [-4.01, 2.005, 0.0], [-4.01, 6.015, 0.0], [-2.005, 6.015, 1.418], [-2.005, 10.024, 1.418], [-6.015, 6.015, 1.418], [2.005, 6.015, 1.418], [-2.005, 2.005, 1.418], [-2.005, 8.019, 2.835], [-6.015, 4.01, 2.835], [2.005, 4.01, 2.835], [2.005, 8.019, 2.835], [-2.005, 4.01, 2.835], [0.0, 4.01, 4.253], [0.0, 8.019, 4.253], [-4.01, 4.01, 4.253], [-4.01, 8.019, 4.253], [0.0, 0.0, 4.253], [-0.01, 6.012, 5.723], [-4.036, 1.999, 5.644], [-4.052, 6.026, 5.684], [-4.012, 10.016, 5.624], [0.049, 2.022, 5.646], [-1.982, 2.057, 6.962], [2.075, 5.902, 7.089], [-2.042, 9.9, 7.055], [-2.088, 6.051, 7.113], [-6.033, 6.122, 7.172], [2.074, 8.089, 8.404], [-6.143, 3.955, 8.371], [-2.014, 3.966, 8.501], [-5.856, 8.052, 8.671], [-2.187, 8.029, 8.692], [-0.017, 8.855, 9.525], [-4.15, 3.41, 9.557], [0.006, 5.793, 9.747], [-3.967, 11.746, 9.977], [-1.783, 2.068, 11.117], [-5.396, 8.932, 11.148], [-2.152, 9.475, 11.745], [0.228, 3.928, 12.103], [3.244, 7.125, 12.09], [-4.165, 3.738, 11.988], [0.757, 7.627, 12.215], [-6.46, 5.427, 13.015], [-4.122, 7.582, 12.812], [-2.033, 5.59, 13.13], [1.822, 5.432, 14.32], [-4.465, 6.258, 14.865], [-3.603, 11.12, 14.436], [-0.779, 3.23, 14.429], [2.198, 8.448, 14.36], [-0.336, 7.776, 14.533], [-3.724, 2.739, 14.8], [-3.001, 8.399, 15.869], [-5.69, 3.985, 15.955], [-1.241, 4.942, 16.7], [-6.63, 6.66, 16.872], [-3.846, 5.718, 17.308], [-6.153, 9.36, 17.457], [-1.527, 2.046, 16.866], [0.605, 8.067, 17.434], [-4.113, 11.535, 17.422], [-1.836, 9.528, 18.142], [-4.111, 3.643, 18.74], [-4.106, 7.992, 19.507], [-1.745, 6.645, 18.899], [-6.214, 5.619, 19.808], [0.494, 4.967, 19.972], [-1.228, 1.794, 20.155], [2.386, 7.184, 20.313], [-2.713, 11.25, 21.048], [-0.6, 8.222, 20.968], [-3.823, 2.388, 21.842], [-4.426, 9.239, 21.789], [-6.178, 6.585, 22.526], [-2.672, 5.132, 22.366]]}}], "notes_on_the_results": {"notes": ["in cells 1 and 2 the two interfaces together are rich in the semiconductor's anions, as the search could choose among a face's endings and add atoms; a real contact with fewer to draw on could have another barrier", "at electron barriers under 0.23 eV the Fermi level is inside r²SCAN's own conduction band, whose electrons may hold the barrier up", "in all of its cells the two crystals have mixed, so the interface isn't abrupt: the barrier there is that of the mixed layer found, and not of the contact's own crystal and face, and the interface energy includes the heat of that reaction, as far as this thin cell and short search let it go", "the search could add or remove atoms at the chemical potentials given, as if from a reservoir, and the interface energy includes what that gained; had the two crystals been their only source, with pure elements left over, the same cells would give −0.79 J/m², or less if those elements reacted in turn", "the calculated gap is 0.2 to 0.4 eV narrower than the measured one"]}, "run_times": ["structure search with the learned potential PET-MAD, 2 runs (131 to 136 atoms): 630 to 918 s each on 16 vCPUs (AMD EPYC).", "r²SCAN relaxation in our DFT code, 2 runs (131 to 136 atoms): 299 to 452 s each on 16 vCPUs (AMD EPYC, Intel Xeon).", "r²SCAN single point in our DFT code (136 atoms): 511 s on 60 vCPUs (AMD EPYC).", "r²SCAN single point in our DFT code (131 atoms): 476 s on 60 vCPUs (AMD EPYC)."]}